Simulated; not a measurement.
{"series": "Knocking F, kicked with any ligands of its own, off Si(110), with one H on each top Si atom, along the normal, after a modification (6 in the cell, or 4.8 per nm²)", "what_changes": "the modifier, and with it the site", "about": "These values are gathered from the members' own records, and the series may have further members that aren't given here. A pair of members is compared in the methods that have both. The methods disagree on it if two put it in opposite orders, each by more than any stated margin, and it's otherwise too close to tell if one is within that margin. Signs are counted likewise. A percentage is null where the mean size is within the margin. Agreement between methods doesn't show that they're right.", "quantities": [{"quantity": "the least kick that takes it off, in eV", "methods_and_checks": ["Molecular dynamics in r²SCAN in VASP, on few k-points, with each threshold found to within 3%. Where surfaces are compared, each has one site, chosen for its few bonds to the host, and beside a foreign atom if any is. It needn't be the easiest site. A group's atoms all get the same velocity, and the threshold for a recoil of just one of them could be quite different. A sample was searched again in other functionals. Three thresholds in r²SCAN were checked against electron-beam damage. A threshold's largest part is the energy to free an atom, which was checked by 24 elements' cohesive energies, without zero-point or spin–orbit terms. In r²SCAN those are a mean of 0.36 eV (6%) off, and the differences between elements 0.51 eV (25%), of which 94% have the right sign. The three thresholds meet the marks that were set beforehand, but those differences miss theirs, of 20%, so a comparison between elemental solids is rough."], "members": [{"member": "H replaced by F: F from atom 49, with 1 bond to Si", "r²SCAN": 7.01}, {"member": "added HF: F from atom 52, with 1 bond to Si", "r²SCAN": 8.13}]}, {"quantity": "the frozen removal energy, in eV", "methods_and_checks": ["In VASP, on few k-points. The energy to take the kicked atoms far away with every atom frozen, theirs and the slab's, as single points on the r²SCAN structure. The slab and the free atoms are each neutral, and each the lowest that a few starting spins led to. The other methods start from r²SCAN's electronic states, and only rVV10 has long-range dispersion. Nothing relaxes, so it's more than a desorption energy. It can't be measured."], "members": [{"member": "H replaced by F: F from atom 49, with 1 bond to Si", "r²SCAN": 5.77, "r²SCAN+rVV10": 5.82, "PBEsol": 6.14, "RPBE": 5.53, "HSE06": 5.66}, {"member": "added HF: F from atom 52, with 1 bond to Si", "r²SCAN": 6.7, "r²SCAN+rVV10": 6.74, "PBEsol": 7.0, "RPBE": 6.37, "HSE06": 6.56}], "agreement": {"margin": 0.1, "all methods": {"on_each_member's_sign": {"agree": 2, "disagree": 0}, "on_each_pair's_order": {"agree": 1, "disagree": 0}}, "r²SCAN+rVV10 against r²SCAN": {"on_each_member's_sign": {"agree": 2, "disagree": 0}, "on_each_pair's_order": {"agree": 1, "disagree": 0}, "mean_difference": 0.045, "mean_absolute_difference_as_percent_of_the_mean_size": 0.7, "mean_absolute_difference_in_changes_between_members_as_percent_of_their_mean_size": 1.1}, "PBEsol against r²SCAN": {"on_each_member's_sign": {"agree": 2, "disagree": 0}, "on_each_pair's_order": {"agree": 1, "disagree": 0}, "mean_difference": 0.335, "mean_absolute_difference_as_percent_of_the_mean_size": 5.4, "mean_absolute_difference_in_changes_between_members_as_percent_of_their_mean_size": 7.5}, "RPBE against r²SCAN": {"on_each_member's_sign": {"agree": 2, "disagree": 0}, "on_each_pair's_order": {"agree": 1, "disagree": 0}, "mean_difference": -0.285, "mean_absolute_difference_as_percent_of_the_mean_size": 4.6, "mean_absolute_difference_in_changes_between_members_as_percent_of_their_mean_size": 9.7}, "HSE06 against r²SCAN": {"on_each_member's_sign": {"agree": 2, "disagree": 0}, "on_each_pair's_order": {"agree": 1, "disagree": 0}, "mean_difference": -0.125, "mean_absolute_difference_as_percent_of_the_mean_size": 2.0, "mean_absolute_difference_in_changes_between_members_as_percent_of_their_mean_size": 3.2}}}]}